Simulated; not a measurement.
{"series": "A free film of a compound in the phase monoclinic (P2₁/c) with (110) faces, 10 layers of cations thick, at its crystal's own lattice, bare", "what_changes": "the compound", "about": "These values are gathered from the members' own records, and the series may have further members that aren't given here. A pair of members is compared in the methods that have both. The methods disagree on it if two put it in opposite orders, each by more than any stated margin, and it's otherwise too close to tell if one is within that margin. Signs are counted likewise. A percentage is null where the mean size is within the margin. Agreement between methods doesn't show that they're right.", "quantities": [{"quantity": "the mean surface energy of its two faces, in J/m²", "methods_and_checks": ["Single points, in VASP unless another code is named, on r²SCAN+rVV10 structures that the learned potential PET-MAD searched, at 0 K with static nuclei. One-shot HSE06 is HSE06's energy and levels on r²SCAN+rVV10's orbitals, without self-consistency. r²SCAN+rVV10's bare surface energies, as means over Wulff shapes, against 17 measured on oxides, nearly all by calorimetry on powders: 28% off on average (our mark is 25%), and 7 are too large in size; the changes between them are 79% off (mark 50%), and 37 of 49 go the right way. This missed our marks. The measurements disagree too: monoclinic ZrO2 has 3.45 J/m² by its heat of solution (Radha et al., 2009), and 1.93 by that of adsorbing water (Drazin and Castro, 2015). r²SCAN+rVV10's shifts of the outer atoms, against 18 from diffraction on TiO2, Al2O3, MgO and ZnO: 64% off on average (our mark is 40%), and 12 are too large in size; 16 of 18 have the right sign. This missed our marks. A search with twice the effort, from another seed, found a lower form, by over 0.02 J/m², in 0 of 40 bare films that keep their phase. The largest gain was 0.00 J/m², or 0% of their mean surface energy. The records give the forms so found, but a film with no such start may have missed as much."], "members": [{"member": "HfO2", "r²SCAN+rVV10": 1.904, "r²SCAN": 1.666, "PBEsol": 1.532, "LDA": 1.721, "one-shot HSE06": 1.519}, {"member": "ZrO2", "r²SCAN+rVV10": 1.716, "r²SCAN": 1.495, "PBEsol": 1.375, "LDA": 1.566, "one-shot HSE06": 1.375}, {"member": "Hf0.5Zr0.5O2", "r²SCAN+rVV10": 1.808, "r²SCAN": 1.579, "PBEsol": 1.453, "LDA": 1.64, "one-shot HSE06": 1.446}], "agreement": {"margin": 0.02, "all methods": {"on_each_member's_sign": {"agree": 3, "disagree": 0}, "on_each_pair's_order": {"agree": 3, "disagree": 0}}, "r²SCAN against r²SCAN+rVV10": {"on_each_member's_sign": {"agree": 3, "disagree": 0}, "on_each_pair's_order": {"agree": 3, "disagree": 0}, "mean_difference": -0.229, "mean_absolute_difference_as_percent_of_the_mean_size": 12.7, "mean_absolute_difference_in_changes_between_members_as_percent_of_their_mean_size": 9.0}, "PBEsol against r²SCAN+rVV10": {"on_each_member's_sign": {"agree": 3, "disagree": 0}, "on_each_pair's_order": {"agree": 3, "disagree": 0}, "mean_difference": -0.356, "mean_absolute_difference_as_percent_of_the_mean_size": 19.7, "mean_absolute_difference_in_changes_between_members_as_percent_of_their_mean_size": 16.5}, "LDA against r²SCAN+rVV10": {"on_each_member's_sign": {"agree": 3, "disagree": 0}, "on_each_pair's_order": {"agree": 3, "disagree": 0}, "mean_difference": -0.167, "mean_absolute_difference_as_percent_of_the_mean_size": 9.2, "mean_absolute_difference_in_changes_between_members_as_percent_of_their_mean_size": 17.6}, "one-shot HSE06 against r²SCAN+rVV10": {"on_each_member's_sign": {"agree": 3, "disagree": 0}, "on_each_pair's_order": {"agree": 3, "disagree": 0}, "mean_difference": -0.363, "mean_absolute_difference_as_percent_of_the_mean_size": 20.0, "mean_absolute_difference_in_changes_between_members_as_percent_of_their_mean_size": 23.4}}}, {"quantity": "the film's energy over the compound's usual crystal, in meV per cation", "methods_and_checks": ["Single points, in VASP unless another code is named, on r²SCAN+rVV10 structures that the learned potential PET-MAD searched, at 0 K with static nuclei. One-shot HSE06 is HSE06's energy and levels on r²SCAN+rVV10's orbitals, without self-consistency. r²SCAN+rVV10's bare surface energies, as means over Wulff shapes, against 17 measured on oxides, nearly all by calorimetry on powders: 28% off on average (our mark is 25%), and 7 are too large in size; the changes between them are 79% off (mark 50%), and 37 of 49 go the right way. This missed our marks. The measurements disagree too: monoclinic ZrO2 has 3.45 J/m² by its heat of solution (Radha et al., 2009), and 1.93 by that of adsorbing water (Drazin and Castro, 2015). r²SCAN+rVV10's shifts of the outer atoms, against 18 from diffraction on TiO2, Al2O3, MgO and ZnO: 64% off on average (our mark is 40%), and 12 are too large in size; 16 of 18 have the right sign. This missed our marks. A search with twice the effort, from another seed, found a lower form, by over 0.02 J/m², in 0 of 40 bare films that keep their phase. The largest gain was 0.00 J/m², or 0% of their mean surface energy. The records give the forms so found, but a film with no such start may have missed as much."], "members": [{"member": "HfO2", "r²SCAN+rVV10": 450.1, "r²SCAN": 393.7, "PBEsol": 362.2, "LDA": 406.8, "one-shot HSE06": 359.0}, {"member": "ZrO2", "r²SCAN+rVV10": 412.8, "r²SCAN": 359.6, "PBEsol": 330.7, "LDA": 376.6, "one-shot HSE06": 330.7}, {"member": "Hf0.5Zr0.5O2", "r²SCAN+rVV10": 431.5, "r²SCAN": 376.8, "PBEsol": 346.5, "LDA": 391.3, "one-shot HSE06": 344.8}], "agreement": {"margin": 3.0, "all methods": {"on_each_member's_sign": {"agree": 3, "disagree": 0}, "on_each_pair's_order": {"agree": 3, "disagree": 0}}, "r²SCAN against r²SCAN+rVV10": {"on_each_member's_sign": {"agree": 3, "disagree": 0}, "on_each_pair's_order": {"agree": 3, "disagree": 0}, "mean_difference": -54.8, "mean_absolute_difference_as_percent_of_the_mean_size": 12.7, "mean_absolute_difference_in_changes_between_members_as_percent_of_their_mean_size": 8.6}, "PBEsol against r²SCAN+rVV10": {"on_each_member's_sign": {"agree": 3, "disagree": 0}, "on_each_pair's_order": {"agree": 3, "disagree": 0}, "mean_difference": -85.0, "mean_absolute_difference_as_percent_of_the_mean_size": 19.7, "mean_absolute_difference_in_changes_between_members_as_percent_of_their_mean_size": 15.5}, "LDA against r²SCAN+rVV10": {"on_each_member's_sign": {"agree": 3, "disagree": 0}, "on_each_pair's_order": {"agree": 3, "disagree": 0}, "mean_difference": -39.9, "mean_absolute_difference_as_percent_of_the_mean_size": 9.2, "mean_absolute_difference_in_changes_between_members_as_percent_of_their_mean_size": 19.0}, "one-shot HSE06 against r²SCAN+rVV10": {"on_each_member's_sign": {"agree": 3, "disagree": 0}, "on_each_pair's_order": {"agree": 3, "disagree": 0}, "mean_difference": -86.6, "mean_absolute_difference_as_percent_of_the_mean_size": 20.1, "mean_absolute_difference_in_changes_between_members_as_percent_of_their_mean_size": 24.1}}}, {"quantity": "the film's gap, in eV", "methods_and_checks": ["Single points, in VASP unless another code is named, on r²SCAN+rVV10 structures that the learned potential PET-MAD searched, at 0 K with static nuclei. One-shot HSE06 is HSE06's energy and levels on r²SCAN+rVV10's orbitals, without self-consistency. The crystals' ionisation energies in HSE06, one-shot or self-consistent, against 9 from photoemission on oxides and GaN: 7% off on average (our mark is 10%), and 3 are too large in size; the changes between them are 71% off (mark 50%), and 24 of 27 go the right way. This missed our marks. A search with twice the effort, from another seed, found a lower form, by over 0.02 J/m², in 0 of 40 bare films that keep their phase. The largest gain was 0.00 J/m², or 0% of their mean surface energy. The records give the forms so found, but a film with no such start may have missed as much. One-shot gaps are wider than self-consistent ones by 10% in TiO2, 32% in CeO2, and within 5% of them in our other compounds that had both."], "members": [{"member": "HfO2", "r²SCAN+rVV10": 4.31, "one-shot HSE06": 5.32}, {"member": "ZrO2", "r²SCAN+rVV10": 4.19, "one-shot HSE06": 5.33}, {"member": "Hf0.5Zr0.5O2", "r²SCAN+rVV10": 4.09, "one-shot HSE06": 5.2}], "agreement": {"margin": 0.05, "one-shot HSE06 against r²SCAN+rVV10": {"on_each_member's_sign": {"agree": 3, "disagree": 0}, "on_each_pair's_order": {"agree": 2, "disagree": 0, "too_close_to_tell": 1}, "mean_difference": 1.09, "mean_absolute_difference_as_percent_of_the_mean_size": 25.9, "mean_absolute_difference_in_changes_between_members_as_percent_of_their_mean_size": 59.1}}}, {"quantity": "the crystal's ionisation energy through the film's faces, as their mean, in eV", "methods_and_checks": ["Single points, in VASP unless another code is named, on r²SCAN+rVV10 structures that the learned potential PET-MAD searched, at 0 K with static nuclei. One-shot HSE06 is HSE06's energy and levels on r²SCAN+rVV10's orbitals, without self-consistency. The crystals' ionisation energies in HSE06, one-shot or self-consistent, against 9 from photoemission on oxides and GaN: 7% off on average (our mark is 10%), and 3 are too large in size; the changes between them are 71% off (mark 50%), and 24 of 27 go the right way. This missed our marks. A search with twice the effort, from another seed, found a lower form, by over 0.02 J/m², in 0 of 40 bare films that keep their phase. The largest gain was 0.00 J/m², or 0% of their mean surface energy. The records give the forms so found, but a film with no such start may have missed as much. One-shot gaps are wider than self-consistent ones by 10% in TiO2, 32% in CeO2, and within 5% of them in our other compounds that had both."], "members": [{"member": "HfO2", "r²SCAN+rVV10": 6.21, "one-shot HSE06": 6.94}, {"member": "ZrO2", "r²SCAN+rVV10": 6.1, "one-shot HSE06": 6.83}, {"member": "Hf0.5Zr0.5O2", "r²SCAN+rVV10": 6.15, "one-shot HSE06": 6.88}], "agreement": {"margin": 0.05, "one-shot HSE06 against r²SCAN+rVV10": {"on_each_member's_sign": {"agree": 3, "disagree": 0}, "on_each_pair's_order": {"agree": 2, "disagree": 0, "too_close_to_tell": 1}, "mean_difference": 0.73, "mean_absolute_difference_as_percent_of_the_mean_size": 11.9, "mean_absolute_difference_in_changes_between_members_as_percent_of_their_mean_size": 0.0}}}, {"quantity": "the mean surface stress, in N/m", "methods_and_checks": ["Single points, in VASP unless another code is named, on r²SCAN+rVV10 structures that the learned potential PET-MAD searched, at 0 K with static nuclei. One-shot HSE06 is HSE06's energy and levels on r²SCAN+rVV10's orbitals, without self-consistency. It hasn't been checked against measurements. A search with twice the effort, from another seed, found a lower form, by over 0.02 J/m², in 0 of 40 bare films that keep their phase. The largest gain was 0.00 J/m², or 0% of their mean surface energy. The records give the forms so found, but a film with no such start may have missed as much."], "members": [{"member": "HfO2", "r²SCAN+rVV10": -0.35}, {"member": "ZrO2", "r²SCAN+rVV10": -0.54}, {"member": "Hf0.5Zr0.5O2", "r²SCAN+rVV10": -0.5}]}]}